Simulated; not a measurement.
{"formula": "CsRbBe2As2", "space_group": "Cm", "property": "Bader charges", "method": {"name": "r²SCAN+rVV10, with Bader's analysis of the density", "program": "our DFT code", "known_error": "In our tests on over 100 crystals, our DFT code's and VASP's mean charges of an element differed by 0.01 e in the median, and by about 0.3 e at most, in perchlorates, where our DFT code's match a calculation with all the electrons."}, "notes": ["A Bader charge is not an oxidation state: in a salt it's usually smaller, and in an alloy it also counts how the atoms share the space.", "Our own script averages the atoms' charges, and gives any maximum of the density on a bond between two like atoms of a non-metal or metalloid to those atoms.", "The remaining notes are on the crystal's structure and ground state.", "The gap in r²SCAN+rVV10 is typically 20 to 30% too narrow, by our tests."], "structure": {"cell": {"a": 13.736, "b": 3.85, "c": 6.463, "beta": 106.12}, "sites": [["Cs", "2a", 0, 0, 0], ["Rb", "2a", 0.1801, 0, 0.6195], ["Be", "2a", 0.3067, 0, 0.2298], ["Be", "2a", 0.8741, 0, 0.3879], ["As", "2a", 0.4491, 0, 0.5029], ["As", "2a", 0.7323, 0, 0.1129]], "relaxed_in": "r²SCAN+rVV10", "starting_structure": "a calculated one from the Open Quantum Materials Database"}, "values": {"mean_charges_e": {"Cs": 0.72, "Rb": 0.78, "Be": 1.56, "As": -2.31}, "mean_basin_volumes_Å3": {"Cs": 36.7, "Rb": 29.8, "Be": 3.2, "As": 45.7}}, "ground_state": {"method": "r²SCAN+rVV10", "program": "our DFT code", "energy_above_hull_meV_per_atom": 6, "magnetic_order": "none"}, "run_times": {"this_property": ["Our DFT code, r²SCAN+rVV10 single point with Bader charges (6 atoms, 240 k-points): 39 s on 4 vCPUs (Intel Xeon)."]}}